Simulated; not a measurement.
{"material": "amorphous Si₈₃Mg₁₇ oxynitride with 67% N", "family": "silicate glasses and oxynitrides", "design": {"base": "Si", "second": "Mg", "second_percent": 17, "third": null, "third_percent": 0, "fourth": null, "fourth_percent": 0, "nitrogen": 67}, "nominal_atomic_percent": {"Mg": 7.17, "N": 38.74, "O": 19.08, "Si": 35.01}, "method": "One cell of this glass, which learned potentials quenched from the melt and DFT then relaxed. One cell's values scatter about the glass's. Springs kept the hot anions from pairing. So fast a quench leaves more disorder than a real glass has, and the composition may really crystallise or unmix. VASP then calculated the cells in r²SCAN+rVV10 at one k-point, without spin. A learned potential proposes how the ions follow a strain or a field, and directions in which it slides are pinned. That can leave one cell's modulus a fifth too high. The moduli are Voigt's averages, an upper bound. Neighbours are counted within 1.32 times the cation's usual distance to its three nearest anions, and their means are over the cations. The mean bond length averages each kind of bond's median. The formation energy is from the elements' crystals and molecules, with no correction. The electrons' responses are plain r²SCAN's. The spectrum is of independent electrons on a finer mesh, with the empty bands raised by HSE06's shift. Tauc's line is fitted where α is 30,000 to 200,000 per cm, and no gap is given where it ends well below the cells' lowest transitions. The index is at 633 nm, from ε∞ in a finite field, with that spectrum's dispersion.", "check_against_measurements": {"summary": "Against measurements on dense films and bulk glasses of oxides and oxynitrides, this method's mean error, and its root-mean-square error in a change, were: density 1% low and 5% (45 cases); Young's modulus 18% low and 21% (29 cases); index 1% high and 3% (34 cases); dielectric constant κ 3% low and 37% (76 cases); Tauc gap 13% low and 23% (31 cases, and 1 with no value). Over amorphous materials of all sorts, they were 1% high and 2% for 50 bond lengths, and 1% high and 13% for 53 coordination numbers. No formation energy or thermal conductivity was compared.", "properties": {"density": {"bar": "met", "least_change_taken_as_resolved": "12%"}, "Young's modulus": {"bar": "missed, with an error in a change of 21% (23% among films), against a bar of 11% and 64% for predicting no change", "least_change_taken_as_resolved": "26%"}, "refractive index": {"bar": "missed, with an error in a change of 4.1% among films, against a bar of 3.5% and 19% for predicting no change", "least_change_taken_as_resolved": "7%"}, "dielectric constant κ": {"bar": "missed, with an error in a change of 37% (45% among films), against a bar of 15% and 90% for predicting no change", "least_change_taken_as_resolved": "45%"}, "Tauc gap": {"bar": "missed, with an error in a change of 23%, against a bar of 9% and 39% for predicting no change", "least_change_taken_as_resolved": "26%"}, "mean bond length": {"bar": "missed, with an error in a change of 2.7% among films, against a bar of 2% and 22% for predicting no change", "least_change_taken_as_resolved": "4%"}, "mean coordination number": {"bar": "missed, with an error in a change of 13% (15% among films), against a bar of 10% and 69% for predicting no change", "least_change_taken_as_resolved": "17%"}}}, "atoms_in_the_cell": {"Mg": 7, "N": 38, "O": 20, "Si": 35}, "density_g_per_cm3": 2.925, "youngs_modulus_gpa": 179.65, "mean_coordination": 4.119, "mean_bond_length_angstrom": 1.793, "formation_energy_ev_per_atom": -1.644, "static_dielectric_constant": 8.518, "refractive_index": 1.895, "tauc_gap_ev": 4.575, "bulk_modulus_gpa": 125.048, "shear_modulus_gpa": 71.258, "electronic_dielectric_constant": 3.498, "hse06_gap_between_levels_at_gamma_ev": 3.931, "failures": [], "structure_from_the_learned_potential": {"cubic_cell_side_angstrom": 10.448, "positions_angstrom": {"Mg": [[1.151, 10.098, 6.965], [3.202, 3.944, 10.345], [8.524, 7.393, 3.597], [5.049, 6.074, 8.554], [1.332, 7.207, 2.162], [6.346, 8.104, 6.083], [10.174, 4.124, 4.188]], "N": [[3.539, 2.367, 9.125], [8.48, 5.319, 4.273], [0.829, 10.306, 10.111], [0.495, 3.857, 7.91], [7.269, 1.393, 1.723], [0.93, 2.895, 0.308], [4.619, 9.408, 5.657], [2.714, 0.581, 1.456], [10.345, 0.982, 2.071], [9.546, 4.943, 9.671], [6.128, 3.062, 8.429], [3.314, 8.66, 10.444], [3.216, 6.597, 1.964], [2.338, 8.924, 3.693], [7.195, 8.951, 3.643], [9.239, 3.464, 2.318], [3.557, 6.694, 4.901], [5.119, 3.204, 0.583], [8.35, 4.143, 7.09], [3.18, 10.223, 8.219], [1.425, 3.599, 3.001], [0.321, 5.575, 1.551], [8.914, 9.26, 8.461], [5.461, 0.485, 10.308], [8.05, 6.155, 1.448], [2.189, 4.083, 5.563], [9.697, 6.647, 7.536], [8.631, 1.091, 4.15], [4.439, 1.8, 6.558], [7.774, 9.5, 6.036], [4.303, 4.789, 7.153], [9.656, 7.731, 10.308], [6.674, 8.73, 1.011], [6.24, 3.707, 5.513], [6.631, 3.997, 2.717], [4.614, 9.665, 2.355], [4.148, 4.564, 3.7], [1.112, 8.464, 8.348]], "O": [[3.257, 5.866, 9.763], [6.143, 0.832, 4.702], [7.405, 6.988, 9.238], [8.556, 10.373, 0.193], [0.666, 0.043, 4.773], [3.343, 0.856, 4.298], [0.075, 2.628, 5.407], [9.85, 0.606, 6.742], [8.974, 2.47, 9.197], [5.028, 2.285, 3.157], [4.902, 7.895, 7.781], [1.817, 1.664, 7.052], [6.86, 6.315, 6.238], [7.582, 1.231, 7.537], [0.365, 8.114, 5.669], [1.879, 6.201, 6.961], [10.298, 8.184, 3.145], [2.556, 8.601, 6.407], [5.4, 6.615, 0.184], [5.563, 7.06, 3.071]], "Si": [[0.414, 3.877, 1.697], [0.693, 8.93, 4.279], [3.152, 10.344, 2.979], [8.874, 7.592, 8.723], [4.675, 0.689, 5.271], [3.299, 1.449, 7.809], [1.077, 1.055, 0.938], [5.226, 3.375, 6.929], [6.016, 2.629, 1.843], [3.122, 5.473, 6.205], [5.137, 2.217, 9.698], [8.886, 1.67, 2.457], [7.007, 0.016, 0.667], [9.591, 5.008, 7.929], [5.962, 8.627, 2.595], [4.12, 10.099, 0.717], [8.43, 10.329, 7.27], [0.792, 7.381, 7.138], [2.657, 3.865, 3.953], [3.747, 6.949, 0.41], [3.947, 9.04, 7.263], [5.57, 3.618, 3.96], [7.44, 10.308, 4.595], [3.321, 8.361, 4.985], [1.185, 3.103, 6.58], [4.143, 6.249, 3.301], [7.78, 2.756, 8.071], [10.313, 3.381, 9.495], [2.087, 9.303, 9.372], [9.581, 6.121, 0.502], [9.939, 1.104, 5.167], [8.076, 4.777, 2.63], [9.735, 9.475, 9.987], [6.943, 7.147, 0.41], [7.49, 4.944, 5.74]]}}, "structure_relaxed_by_dft": {"cubic_cell_side_angstrom": 10.441, "positions_angstrom": {"Mg": [[1.149, 10.132, 6.984], [3.171, 3.907, 10.401], [8.499, 7.468, 4.469], [4.895, 6.079, 8.624], [1.22, 7.152, 2.215], [6.264, 8.15, 6.17], [10.224, 4.107, 4.119]], "N": [[3.555, 2.391, 9.115], [8.573, 5.284, 4.251], [0.825, 10.297, 10.106], [0.49, 3.846, 7.865], [7.272, 1.373, 1.722], [0.939, 2.858, 0.274], [4.577, 9.443, 5.672], [2.735, 0.581, 1.433], [10.373, 0.969, 2.091], [9.576, 4.923, 9.636], [6.137, 3.068, 8.432], [3.322, 8.65, 10.417], [3.138, 6.61, 1.981], [2.327, 8.938, 3.685], [7.151, 8.899, 3.691], [9.246, 3.436, 2.289], [3.544, 6.71, 4.887], [5.113, 3.177, 0.621], [8.331, 4.169, 7.079], [3.161, 10.242, 8.213], [1.476, 3.568, 2.932], [0.28, 5.537, 1.541], [8.907, 9.257, 8.457], [5.476, 0.477, 10.281], [7.987, 6.042, 1.309], [2.202, 4.086, 5.528], [9.696, 6.651, 7.521], [8.632, 1.064, 4.139], [4.435, 1.849, 6.541], [7.852, 9.433, 6.003], [4.319, 4.834, 7.134], [9.645, 7.705, 10.282], [6.666, 8.705, 0.997], [6.253, 3.775, 5.517], [6.681, 3.991, 2.736], [4.623, 9.645, 2.348], [4.155, 4.578, 3.683], [1.114, 8.468, 8.344]], "O": [[3.191, 5.841, 9.791], [6.17, 0.826, 4.76], [7.373, 6.988, 9.196], [8.566, 10.349, 0.212], [0.674, 0.035, 4.819], [3.344, 0.874, 4.274], [0.095, 2.622, 5.363], [9.843, 0.635, 6.756], [8.972, 2.447, 9.15], [5.058, 2.302, 3.208], [4.866, 7.882, 7.745], [1.821, 1.675, 7.036], [7.108, 6.481, 5.976], [7.557, 1.219, 7.484], [0.317, 8.077, 5.655], [1.875, 6.191, 6.943], [10.22, 8.148, 3.221], [2.512, 8.591, 6.394], [5.341, 6.618, 0.167], [5.537, 7.02, 3.014]], "Si": [[0.413, 3.845, 1.663], [0.684, 8.931, 4.272], [3.162, 10.342, 2.959], [8.85, 7.585, 8.708], [4.672, 0.729, 5.261], [3.305, 1.477, 7.798], [1.088, 1.053, 0.93], [5.241, 3.415, 6.935], [6.043, 2.627, 1.874], [3.124, 5.483, 6.174], [5.146, 2.222, 9.704], [8.897, 1.655, 2.448], [7.006, 10.437, 0.663], [9.597, 5.01, 7.908], [5.979, 8.583, 2.588], [4.146, 10.078, 0.705], [8.435, 10.316, 7.259], [0.803, 7.383, 7.134], [2.684, 3.833, 3.915], [3.683, 6.948, 0.434], [3.899, 9.051, 7.261], [5.593, 3.671, 3.959], [7.441, 10.278, 4.578], [3.304, 8.374, 4.974], [1.194, 3.111, 6.541], [4.113, 6.254, 3.281], [7.774, 2.751, 8.035], [10.314, 3.36, 9.455], [2.081, 9.3, 9.378], [9.541, 6.087, 0.48], [9.932, 1.105, 5.163], [8.109, 4.814, 2.598], [9.735, 9.448, 9.986], [6.913, 7.106, 0.393], [7.555, 4.952, 5.683]]}}, "run_times": ["melt and quench on the learned potential PET-MAD-S 1.6, 6 runs (97 to 100 atoms): 3,096 to 3,924 s each on 4 vCPUs (Intel Xeon).", "r²SCAN+rVV10 relaxation in VASP, 6 runs (97 to 100 atoms): 168 to 415 s each on 16 vCPUs (AMD EPYC, Intel Xeon).", "r²SCAN response to a field in VASP, 4 runs (97 to 100 atoms): 415 to 704 s each on 16 vCPUs (AMD EPYC, Intel Xeon).", "r²SCAN+rVV10 force constants in VASP, 4 runs (97 to 100 atoms): 481 to 647 s each on 16 vCPUs (AMD EPYC, Intel Xeon).", "r²SCAN+rVV10 elastic constants in VASP, 6 runs (97 to 100 atoms): 418 to 703 s each on 16 vCPUs (AMD EPYC, Intel Xeon).", "HSE06 levels in VASP, 4 runs (97 to 100 atoms): 70 to 86 s each on 16 vCPUs (AMD EPYC, Intel Xeon).", "r²SCAN optical spectrum in VASP, 4 runs (97 to 100 atoms): 250 to 339 s each on 16 vCPUs (AMD EPYC, Intel Xeon)."]}